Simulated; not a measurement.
{"formula": "CaCu2Si", "space_group": "Cmcm", "property": "plasma frequency and Fermi velocity", "method": {"name": "r²SCAN", "program": "The DFT code and BoltzTraP2 26.3.1", "known_error": "In our tests on 28 metals, its plasma frequencies missed the measured ones by 13% in the median and were mostly too high, most of all in the magnets Fe and FeSn, at 1.7 and 2.6 times the measured."}, "notes": ["BoltzTraP2 interpolated the bands from 1777 irreducible k-points. The sums over the Fermi surface are at 300 K, without spin–orbit coupling. The plasma frequency is Drude's, unscreened. All electrons are taken to have one mean free path λ, which isn't calculated. Correlations that make electrons heavier are left out."], "values": {"plasma_frequency_eV": 4.33, "rms_fermi_velocity_1e5_m_per_s": 5.53, "resistivity_times_mean_free_path_1e-16_ohm_m2": 15.7, "lowest_plasma_frequency_eV": 3.13, "highest_plasma_frequency_eV": 4.91, "resistivity_times_mean_free_path_along_best_axis_1e-16_ohm_m2": 12.6, "resistivity_times_mean_free_path_along_worst_axis_1e-16_ohm_m2": 24.1}, "structure": {"cell": {"a": 3.912, "b": 10.499, "c": 6.834}, "sites": [["Ca", "4c", 0, 0.0456, 0.25], ["Cu", "8f", 0, 0.3207, 0.0665], ["Si", "4c", 0, 0.7638, 0.25]], "relaxed_in": "r²SCAN", "starting_structure": "a calculated one from the Alexandria database"}, "ground_state": {"method": "r²SCAN", "program": "dft", "energy_above_hull_meV_per_atom": 51, "magnetic_order": "none"}, "notes_on_the_results": {"notes": ["The plasma frequency is 4.91 eV along c, 4.74 along a and 3.13 along b, with a root mean square of 4.33. On their own k-mesh, these sums have 0.41 states per eV and atom at the Fermi level.", "The resistivity times λ is 12.6 × 10⁻¹⁶ Ω m² along c, 14.3 along a and 24.1 along b, with a harmonic mean of 15.7.", "The remaining notes are on the crystal's structure and ground state.", "The crystal lies 51 meV per atom above another structure of this formula, one from Alexandria in space group P6_3/mmc."]}, "run_times": {"this_property": ["r²SCAN single point with band energies (8 atoms, 320 k-points, bands at 102 k-points): 29 s on 4 vCPUs (Intel Xeon).", "r²SCAN single point with band energies, 7 runs (8 atoms, 320 k-points): from 15 s (bands at 889 k-points) to 27 s (bands at 888 k-points) on 16 vCPUs (Intel Xeon), summing to 2.2 min.", "BoltzTraP2, band interpolation and Boltzmann transport, 4 runs (8 atoms): from 6 s (4 bands, 102 irreducible k-points) to 20 s (5 bands, 1,777 irreducible k-points) on 4 vCPUs (AMD EPYC), summing to 43 s.", "Together these used 41 vCPU-minutes."]}}